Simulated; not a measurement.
{"formula": "Cs2LiScCl6", "space_group": "R-3m", "property": "large polarons", "method": {"name": "r²SCAN+rVV10, by Fröhlich's model and Feynman's solution of it, from the band masses, the Born charges and the vibrations at Γ, with the response to a field in r²SCAN", "program": "dft", "known_error": "In our tests on six simple semiconductors and halides, the electrons' coupling lay within 20% of the value that follows from measurements in five (listed by Devreese, arXiv:cond-mat/0004497) and was half of it in CuCl (whose measured phonon we took from memory), and holes, edges of d or f bands and compounds of Pb, Bi or Po weren't tested."}, "notes": ["Masses are in electron masses, at the polar phonons' energy from each band edge, and α is the Fröhlich coupling. The model leaves out short-range forces, which can trap a carrier whatever its α.", "Here k is in the reciprocal vectors of the cell that is given.", "The remaining notes are on the crystal's structure and ground state.", "The gap of a halide in r²SCAN+rVV10 is typically 25 to 35% too narrow, by our tests."], "caution": "Some of these results are doubtful; see the notes after them.", "structure": {"cell": {"a": 7.224, "c": 35.647}, "sites": [["Cs", "6c", 0, 0, 0.1261], ["Cs", "6c", 0, 0, 0.2893], ["Li", "6c", 0, 0, 0.4109], ["Sc", "3a", 0, 0, 0], ["Sc", "3b", 0, 0, 0.5], ["Cl", "18h", 0.1588, 0.8412, 0.4583], ["Cl", "18h", 0.1627, 0.8373, 0.0401]], "relaxed_in": "r²SCAN+rVV10", "starting_structure": "a measured one from the Crystallography Open Database"}, "values": {"electron_frohlich_coupling": null, "electron_polaron_binding_meV": null, "electron_polaron_mass_m_e": null, "hole_frohlich_coupling": 6.08, "hole_polaron_binding_meV": null, "hole_polaron_mass_m_e": null, "mean_longitudinal_polar_phonon_meV": 30}, "ground_state": {"method": "r²SCAN+rVV10", "program": "dft", "energy_above_hull_meV_per_atom": 0, "magnetic_order": "none"}, "notes_on_the_results": {"notes": ["ε∞ is 2.97 and ε₀ is 7.70, and 1/ε∞ − 1/ε₀, as a mean over directions, is 0.207. The longitudinal polar modes that screen most lie between 11 and 44 meV. One mean stands for them only roughly.", "Electrons, at Γ: the conductivity mass is 3.5, and α uses ⟨√m⟩² = 3.9. Summed over the polar modes, α is 8.98, and with a mean phonon of 30 meV the length √(ħ/2mω) is 5.7 Å. The polaron is bound by 346 meV, and its mass is 420. With the band's anisotropy, the coupling is taken to add to the polaron's mass as α = 10.16 would in a round band. By direction and band, the masses run from about 2.7 to 9.1 or more, so one mass stands for them only roughly. The polaron's binding and mass are unsure, since so strongly coupled a carrier may well trap itself and hop, which a large polaron's model doesn't describe. None of these numbers for the electrons counts as a value, since in r²SCAN+rVV10 another valley at the zone-boundary point k = (0, 0.5, 1), or a flat stretch of the band, lies within 0.05 eV of their edge, and the model leaves that out.", "Holes, at Γ: the conductivity mass is 1.8, and α uses ⟨√m⟩² = 1.8. Summed over the polar modes, α is 6.08, and with a mean phonon of 30 meV the length √(ħ/2mω) is 8.4 Å. The polaron is bound by 205 meV, and its mass is 14. The polaron's binding and mass count as no value, since so strongly coupled a carrier may well trap itself and hop, which a large polaron's model doesn't describe."]}, "run_times": {"this_property": ["r²SCAN+rVV10 finite-difference Γ-point phonons with their ground state (20 atoms, 25 k-points): 79 s on 16 vCPUs (AMD EPYC).", "r²SCAN DFPT permittivity and Born charges with their ground state (20 atoms, 25 k-points, further k-points of its own for the field's response): 18 s on 16 vCPUs (AMD EPYC).", "r²SCAN+rVV10 single point with band energies (20 atoms, 25 k-points, bands at 56 k-points): 7 s on 16 vCPUs (AMD EPYC).", "r²SCAN+rVV10 single point with band energies, 3 runs (20 atoms, 25 k-points, bands at 5 k-points): 7 to 19 s each on 4 vCPUs, summing to 36 s.", "Together these used 30 vCPU-minutes."]}}